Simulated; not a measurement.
{"formula": "HfAl", "space_group": "Cmcm", "property": "surface energy and work function", "of": {"face": "(0 1 0)", "termination": "Al, with Hf at 1.00 Å beneath it as cut"}, "method": {"name": "r²SCAN on a slab", "program": "dft", "known_error": "In our r²SCAN tests, work functions were 0.2 eV too low on average and up to 0.7 (37 faces of 16 crystals), and five elements' mean surface energies within 21% of measurement; compounds' are untested."}, "notes": ["The surface stress is rough: in our test on one face of a metal, it went from 0.8 to 1.9 N/m with the mesh and the thickness.", "The cut breaks 28.8 Hf–Al (3.00 Å) and 14.4 Al–Al (2.62 Å) bonds per nm², for the two new faces together.", "The slab is bare and stoichiometric. A learned potential (PET-OMat) chose its cut and starting positions, from which r²SCAN relaxed it. A reconstruction may have been missed, and no other thickness was tried.", "The values leave out spin–orbit coupling."], "caution": "The crystal's structure or ground state is in some doubt; see the notes after the results.", "values": {"surface_energy_J_per_m2": 1.88, "work_function_eV": 4.67, "tensile_surface_stress_averaged_over_directions_N_per_m": 2.2, "outer_atoms_move_out_from_slab_middle_A": {"Al": 0.04}}, "structure": {"cell": {"a": 3.25, "b": 10.818, "c": 4.272}, "sites": [["Hf", "4c", 0, 0.1627, 0.25], ["Al", "4c", 0, 0.4298, 0.25]], "relaxed_in": "r²SCAN", "starting_structure": "a calculated one from the Materials Project", "slab": {"atoms": 12, "thickness_A": 16.2, "surface_cell": {"a": 3.25, "b": 4.27, "gamma": 90.0}}}, "ground_state": {"method": "r²SCAN", "program": "dft", "energy_above_hull_meV_per_atom": 20, "magnetic_order": "none"}, "notes_on_the_results": {"notes": ["The remaining notes are on the crystal's structure and ground state.", "Learned potentials relaxed some other structures of this formula and put them higher, and DFT didn't calculate them, so one may still be lower."]}, "run_times": {"this_property": ["The learned potential PET-OMat, first guess at the structure, which DFT may not use (4 atoms): 12 s on 4 vCPUs (Intel Xeon).", "The learned potential PET-OMat, screening and relaxations of candidate slabs, 3 runs (at most 112 atoms): from 29 s (1 face) to 89 s (13 faces) on 16 vCPUs (AMD EPYC), summing to 2.5 min.", "r²SCAN relaxation in a fixed cell, 3 runs (cell with vacuum, 4 steps): from 29 s (12 atoms, 108 k-points) to 2.4 min (16 atoms, 84 k-points) on 4 vCPUs, summing to 4.0 min.", "r²SCAN single point, 6 runs: from 27 s (4 atoms, 2,720 k-points) to 2.4 min (20 atoms, 136 k-points, cell with vacuum) on 4 vCPUs, summing to 6.2 min.", "Together these used 82 vCPU-minutes.", "These runs were for 3 cuts of its faces together."]}}